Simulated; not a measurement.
{"series": "O K edges: perfect cells of amorphous Ga–Zn oxides", "what_changes": "Zn's share of the cations, and the rate of cooling where the members' names differ in it", "about": "These values are gathered from the members' own records, and the series may have further members that aren't given here. A pair of members is compared in the methods that have both. The methods disagree on it if two put it in opposite orders, each by more than any stated margin, and it's otherwise too close to tell if one is within that margin. Signs are counted likewise. A percentage is null where the mean size is within the margin. Agreement between methods doesn't show that they're right.", "quantities": [{"quantity": "the mean over a film of the edge of an O drawn at random, in eV", "methods_and_checks": ["Plane-wave PAW DFT in VASP 6.6.1, with the potentials In_d, Ga_d_GW, Zn, O and H, at 450 eV, in a periodic amorphous cell of about 72 metal atoms, made self-consistent at the one k-point (¼, ¼, ¼). Each run begins with a rough one in PBEsol, which in a charged cell gives a BRMIX warning, as it starts from neutral atoms. Every run is a single point at a structure that r²SCAN relaxed in our DFT code, in a cell that a learned potential had quenched. The O K edge is the absorption of X-rays by one O's 1s electron, in the dipole approximation, as the mean of three polarisations. The cell is made self-consistent, without spin, with a whole 1s electron or half of one taken from that O and from the cell, in the meta-GGA r²SCAN or LAK. With that density held, the empty levels are found at four special k-points. A line's energy is its level, plus the cost in total energy of the whole hole in the same functional, plus one constant for each method, which puts crystalline ZnO's highest peak at 537.6 eV, the median of seven published spectra, which span 1.1 eV. Lines are Gaussians, 1 eV wide at half height, and there are no vibrations or excitations of a second electron. Everything is for 528 to 548 eV. The edge is where the cross-section first reaches 0.25 Mb, the mean energy is weighted by it, and a peak is a maximum that stands out by 3% of the highest. An initial-state shift is the depth of r²SCAN's 1s level with no hole, less the mean in the perfect cell. The O were drawn at random. In, Ga and Zn count as bonded to O within 2.65, 2.35 and 2.5 Å, and to H within 2.45, 2.2 and 2.25, and H to O within 1.3. At three sites in r²SCAN with a whole hole, a 3×3×3 mesh in place of the four k-points changed the cross-section by 1% on average, and moved the edge and peaks by at most 0.1 eV, though a faint peak can come or go. No larger cell was tried, and no second code has repeated a spectrum. Six measured peaks of crystalline β-Ga₂O₃, In₂O₃ and Mg(OH)₂ were compared with our nearest ones. On the scale that we had fixed beforehand, from the highest peaks of ZnO and MgO, r²SCAN's with a whole hole were 1.0 eV off on average, or 30% of the peaks' spacing, which misses our bar of 15%. That matched different peaks of MgO, so after seeing the spectra we set the scale here on ZnO alone. On it the miss is 0.5 eV (15%) with a whole hole in either functional, which is no fresh test. Half a hole does as well on the oxides, but gives no separate first peak in the hydroxide. The heights weren't checked, and we found no measured spectrum of a film like these or of a defect. The methods share their atoms, so they can agree on a difference that is only the sample's scatter."], "members": [{"member": "In:Ga:Zn = 0:1:0, cooled at 10 K/ps", "note": "Over 64 values, with a standard error of about 0.05.", "r²SCAN, whole hole": 532.81, "r²SCAN, half a hole": 532.93, "LAK, whole hole": 532.77}, {"member": "In:Ga:Zn = 0:5:1, cooled at 10 K/ps", "note": "Over 64 values, with a standard error of about 0.05.", "r²SCAN, whole hole": 532.74, "r²SCAN, half a hole": 532.83, "LAK, whole hole": 532.68}, {"member": "In:Ga:Zn = 0:2:1, cooled at 10 K/ps", "note": "Over 64 values, with a standard error of about 0.05.", "r²SCAN, whole hole": 532.7, "r²SCAN, half a hole": 532.76, "LAK, whole hole": 532.62}, {"member": "In:Ga:Zn = 0:1:1, cooled at 10 K/ps", "note": "Over 64 values, with a standard error of about 0.04.", "r²SCAN, whole hole": 532.47, "r²SCAN, half a hole": 532.49, "LAK, whole hole": 532.39}, {"member": "In:Ga:Zn = 0:1:2, cooled at 30 K/ps", "note": "Over 56 values, with a standard error of about 0.05.", "r²SCAN, whole hole": 532.43, "r²SCAN, half a hole": 532.42, "LAK, whole hole": 532.33}, {"member": "In:Ga:Zn = 0:1:5, cooled at 30 K/ps", "note": "Over 56 values, with a standard error of about 0.04.", "r²SCAN, whole hole": 532.28, "r²SCAN, half a hole": 532.18, "LAK, whole hole": 532.16}], "agreement": {"margin": 0.08, "all methods": {"on_each_member's_sign": {"agree": 6, "disagree": 0}, "on_each_pair's_order": {"agree": 12, "disagree": 0, "too_close_to_tell": 3}}, "r²SCAN, half a hole against r²SCAN, whole hole": {"on_each_member's_sign": {"agree": 6, "disagree": 0}, "on_each_pair's_order": {"agree": 12, "disagree": 0, "too_close_to_tell": 3}, "mean_difference": 0.03, "mean_absolute_difference_as_percent_of_the_mean_size": 0.0, "mean_absolute_difference_in_changes_between_members_as_percent_of_their_mean_size": 37.8}, "LAK, whole hole against r²SCAN, whole hole": {"on_each_member's_sign": {"agree": 6, "disagree": 0}, "on_each_pair's_order": {"agree": 12, "disagree": 0, "too_close_to_tell": 3}, "mean_difference": -0.08, "mean_absolute_difference_as_percent_of_the_mean_size": 0.0, "mean_absolute_difference_in_changes_between_members_as_percent_of_their_mean_size": 13.6}}}, {"quantity": "the mean over a film of the mean energy of an O drawn at random, in eV", "methods_and_checks": ["Plane-wave PAW DFT in VASP 6.6.1, with the potentials In_d, Ga_d_GW, Zn, O and H, at 450 eV, in a periodic amorphous cell of about 72 metal atoms, made self-consistent at the one k-point (¼, ¼, ¼). Each run begins with a rough one in PBEsol, which in a charged cell gives a BRMIX warning, as it starts from neutral atoms. Every run is a single point at a structure that r²SCAN relaxed in our DFT code, in a cell that a learned potential had quenched. The O K edge is the absorption of X-rays by one O's 1s electron, in the dipole approximation, as the mean of three polarisations. The cell is made self-consistent, without spin, with a whole 1s electron or half of one taken from that O and from the cell, in the meta-GGA r²SCAN or LAK. With that density held, the empty levels are found at four special k-points. A line's energy is its level, plus the cost in total energy of the whole hole in the same functional, plus one constant for each method, which puts crystalline ZnO's highest peak at 537.6 eV, the median of seven published spectra, which span 1.1 eV. Lines are Gaussians, 1 eV wide at half height, and there are no vibrations or excitations of a second electron. Everything is for 528 to 548 eV. The edge is where the cross-section first reaches 0.25 Mb, the mean energy is weighted by it, and a peak is a maximum that stands out by 3% of the highest. An initial-state shift is the depth of r²SCAN's 1s level with no hole, less the mean in the perfect cell. The O were drawn at random. In, Ga and Zn count as bonded to O within 2.65, 2.35 and 2.5 Å, and to H within 2.45, 2.2 and 2.25, and H to O within 1.3. At three sites in r²SCAN with a whole hole, a 3×3×3 mesh in place of the four k-points changed the cross-section by 1% on average, and moved the edge and peaks by at most 0.1 eV, though a faint peak can come or go. No larger cell was tried, and no second code has repeated a spectrum. Six measured peaks of crystalline β-Ga₂O₃, In₂O₃ and Mg(OH)₂ were compared with our nearest ones. On the scale that we had fixed beforehand, from the highest peaks of ZnO and MgO, r²SCAN's with a whole hole were 1.0 eV off on average, or 30% of the peaks' spacing, which misses our bar of 15%. That matched different peaks of MgO, so after seeing the spectra we set the scale here on ZnO alone. On it the miss is 0.5 eV (15%) with a whole hole in either functional, which is no fresh test. Half a hole does as well on the oxides, but gives no separate first peak in the hydroxide. The heights weren't checked, and we found no measured spectrum of a film like these or of a defect. The methods share their atoms, so they can agree on a difference that is only the sample's scatter."], "members": [{"member": "In:Ga:Zn = 0:1:0, cooled at 10 K/ps", "note": "Over 64 values, with a standard error of about 0.03.", "r²SCAN, whole hole": 538.93, "r²SCAN, half a hole": 539.43, "LAK, whole hole": 538.91}, {"member": "In:Ga:Zn = 0:5:1, cooled at 10 K/ps", "note": "Over 64 values, with a standard error of about 0.03.", "r²SCAN, whole hole": 538.84, "r²SCAN, half a hole": 539.31, "LAK, whole hole": 538.81}, {"member": "In:Ga:Zn = 0:2:1, cooled at 10 K/ps", "note": "Over 64 values, with a standard error of about 0.03.", "r²SCAN, whole hole": 538.77, "r²SCAN, half a hole": 539.22, "LAK, whole hole": 538.72}, {"member": "In:Ga:Zn = 0:1:1, cooled at 10 K/ps", "note": "Over 64 values, with a standard error of about 0.03.", "r²SCAN, whole hole": 538.7, "r²SCAN, half a hole": 539.09, "LAK, whole hole": 538.66}, {"member": "In:Ga:Zn = 0:1:2, cooled at 30 K/ps", "note": "Over 56 values, with a standard error of about 0.03.", "r²SCAN, whole hole": 538.67, "r²SCAN, half a hole": 539.03, "LAK, whole hole": 538.61}, {"member": "In:Ga:Zn = 0:1:5, cooled at 30 K/ps", "note": "Over 56 values, with a standard error of about 0.03.", "r²SCAN, whole hole": 538.62, "r²SCAN, half a hole": 538.92, "LAK, whole hole": 538.55}], "agreement": {"margin": 0.05, "all methods": {"on_each_member's_sign": {"agree": 6, "disagree": 0}, "on_each_pair's_order": {"agree": 13, "disagree": 0, "too_close_to_tell": 2}}, "r²SCAN, half a hole against r²SCAN, whole hole": {"on_each_member's_sign": {"agree": 6, "disagree": 0}, "on_each_pair's_order": {"agree": 13, "disagree": 0, "too_close_to_tell": 2}, "mean_difference": 0.412, "mean_absolute_difference_as_percent_of_the_mean_size": 0.1, "mean_absolute_difference_in_changes_between_members_as_percent_of_their_mean_size": 65.3}, "LAK, whole hole against r²SCAN, whole hole": {"on_each_member's_sign": {"agree": 6, "disagree": 0}, "on_each_pair's_order": {"agree": 13, "disagree": 0, "too_close_to_tell": 2}, "mean_difference": -0.045, "mean_absolute_difference_as_percent_of_the_mean_size": 0.0, "mean_absolute_difference_in_changes_between_members_as_percent_of_their_mean_size": 16.4}}}]}